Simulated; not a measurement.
{"formula": "Zr2Se3S3", "space_group": "Pm", "property": "phonon spectrum", "method": {"name": "harmonic phonons by finite displacements in r²SCAN+rVV10", "program": "The DFT code for the forces and phonopy 4.13 for the interpolation, with our own scripts for the force constants and sums", "known_error": "In our tests of r²SCAN on insulators without moments, the highest optical frequency at Γ, without any longitudinal shift, was typically 1.3% from the measured one (91 crystals) and the entropy at 298 K 1.2% (62), with nine in ten within about 6 and 4%, but one soft polar mode was 30% too low."}, "notes": ["The force constants are from frozen waves at 8 distinct wavevectors, on a superlattice that is at least 7 Å across.", "The LO–TO splitting is from Born charges and ε∞ found by perturbation theory with r²SCAN.", "The optical frequencies at Γ are without the shift of the longitudinal modes.", "The sums over the modes are given whether or not the crystal survives to each temperature, and leave out anharmonicity and thermal expansion.", "An instability between the calculated wavevectors could be missed, as could a weak one to a uniform strain.", "The Debye temperature is that of a Debye spectrum with the same mean frequency, and can lie far from the usual one, which rests on the sound waves.", "The dispersion's lines are in the reciprocal axes of the conventional cell, and run from Γ up to the wave that doubles the primitive cell. A point with * is interpolated, which is least sure for the lowest branches, and can make a real mode imaginary. At ζ = 0 the longitudinal modes have their shift for that direction. On a superlattice under 10 Å across, a low mode with * can be off by half or more, as one was in our test of HfVGe.", "Wavevectors q are in the reciprocal axes of the conventional cell."], "caution": "Some of these results are doubtful; see the notes after them.", "values": {"has_imaginary_modes": false, "highest_frequency_cm-1": 532, "optical_frequencies_at_gamma_cm-1": [71, 81, 91, 108, 120, 129, 135, 146, 156, 169, 195, 202, 215, 223, 237, 248, 266, 276, 286, 417, 528], "highest_longitudinal_frequency_at_gamma_cm-1": 530, "frequencies_at_zone_boundary_cm-1": {"q = (0, 0, 1/2)": [15, 23, 39, 65, 76, 94, 109, 116, 124, 135, 146, 156, 170, 194, 202, 218, 223, 237, 248, 267, 277, 293, 419, 530], "q = (1/2, 0, 0)": [59, 65, 68, 69, 112, 113, 116, 126, 138, 138, 142, 166, 170, 177, 206, 219, 224, 237, 250, 264, 284, 290, 432, 532], "q = (1/2, 0, 1/2)": [59, 59, 69, 75, 103, 116, 119, 128, 138, 138, 142, 166, 171, 176, 205, 219, 224, 237, 247, 264, 284, 290, 432, 532], "q = (0, 1/2, 1/2)": [69, 96, 97, 99, 106, 109, 137, 157, 173, 176, 182, 183, 192, 197, 203, 215, 235, 255, 259, 260, 265, 271, 409, 520], "q = (0, 1/2, 0)": [70, 96, 97, 98, 106, 109, 138, 160, 171, 176, 182, 183, 192, 196, 203, 216, 235, 255, 258, 260, 266, 271, 409, 520], "q = (1/2, 1/2, 0)": [89, 100, 116, 128, 132, 134, 146, 158, 159, 163, 172, 183, 198, 200, 211, 214, 242, 252, 259, 262, 270, 274, 425, 524], "q = (1/2, 1/2, 1/2)": [90, 100, 114, 126, 132, 136, 147, 158, 159, 165, 172, 183, 197, 200, 211, 214, 242, 253, 259, 261, 270, 274, 425, 524]}, "dispersion_cm-1": {"(ζ, 0, 0)": {"ζ = 0": [0, 0, 0, 71, 81, 91, 108, 120, 129, 135, 145, 156, 173, 197, 202, 216, 223, 237, 253, 266, 282, 288, 419, 528], "ζ = 1/8*": [15, 19, 34, 77, 80, 94, 109, 123, 128, 135, 145, 158, 172, 198, 200, 217, 224, 237, 252, 266, 282, 288, 420, 529], "ζ = 1/4*": [33, 36, 62, 77, 91, 102, 112, 123, 131, 135, 143, 161, 171, 192, 203, 218, 224, 237, 251, 265, 283, 288, 425, 530], "ζ = 3/8*": [51, 51, 73, 73, 105, 111, 115, 123, 136, 138, 140, 165, 170, 182, 205, 219, 224, 237, 250, 264, 284, 289, 430, 531], "ζ = 1/2": [59, 65, 68, 69, 112, 113, 116, 126, 138, 138, 142, 166, 170, 177, 206, 219, 224, 237, 250, 264, 284, 290, 432, 532]}, "(0, ζ, 0)": {"ζ = 0": [0, 0, 0, 71, 81, 91, 108, 120, 129, 135, 152, 157, 169, 195, 202, 215, 229, 248, 266, 276, 286, 289, 417, 528], "ζ = 1/8*": [24, 26, 66, 71, 88, 100, 113, 124, 130, 141, 162, 165, 177, 194, 200, 212, 240, 245, 261, 273, 280, 290, 416, 526], "ζ = 1/4*": [53, 55, 75, 89, 107, 110, 122, 137, 151, 158, 172, 185, 186, 191, 207, 210, 234, 248, 259, 264, 267, 289, 413, 523], "ζ = 3/8*": [68, 81, 89, 95, 104, 113, 136, 156, 166, 172, 178, 187, 189, 196, 205, 220, 230, 248, 254, 260, 266, 282, 410, 521], "ζ = 1/2": [70, 96, 97, 98, 106, 109, 138, 160, 171, 176, 182, 183, 192, 196, 203, 216, 235, 255, 258, 260, 266, 271, 409, 520]}, "(0, 0, ζ)": {"ζ = 0": [0, 0, 0, 71, 81, 91, 108, 120, 129, 135, 145, 156, 169, 195, 202, 215, 223, 237, 249, 268, 276, 293, 419, 530], "ζ = 1/8*": [5, 8, 14, 70, 81, 92, 108, 119, 129, 135, 146, 156, 169, 195, 202, 216, 223, 237, 249, 267, 276, 293, 419, 530], "ζ = 1/4*": [10, 16, 26, 68, 79, 93, 109, 118, 127, 135, 146, 156, 169, 194, 202, 217, 223, 237, 249, 267, 276, 293, 419, 530], "ζ = 3/8*": [13, 21, 35, 66, 77, 94, 109, 116, 125, 135, 146, 156, 170, 194, 201, 218, 223, 237, 248, 267, 277, 293, 419, 530], "ζ = 1/2": [15, 23, 39, 65, 76, 94, 109, 116, 124, 135, 146, 156, 170, 194, 202, 218, 223, 237, 248, 267, 277, 293, 419, 530]}}, "density_of_states": {"bin_width_cm-1": 40, "percent_of_modes": [1, 7, 16, 16, 18, 12, 18, 3, 0, 0, 4, 0, 0, 4]}, "mean_frequency_cm-1": 198, "mean_frequency_by_element_cm-1": {"Zr": 187, "Se": 158, "S": 245}, "debye_temperature_of_the_mean_frequency_K": 380, "widest_gap_cm-1": 116, "branch_groups": [{"branches": 22, "range_cm-1": [0, 293], "kinetic_energy_percent": {"Se": 40, "S": 33, "Zr": 27}}, {"branches": 1, "range_cm-1": [409, 432], "kinetic_energy_percent": {"S": 76, "Se": 21}}, {"branches": 1, "range_cm-1": [520, 532], "kinetic_energy_percent": {"S": 99}}], "zero_point_energy_meV_per_atom": 36.8, "vibrational_free_energy_meV_per_atom": {"50 K": 36, "100 K": 33, "200 K": 16, "298 K": -11, "600 K": -135, "1000 K": -360}, "vibrational_entropy_J_per_K_mol_atoms": {"50 K": 2.8, "100 K": 9.7, "200 K": 22.0, "298 K": 30.7, "600 K": 47.3, "1000 K": 59.9}, "isochoric_heat_capacity_J_per_K_mol_atoms": {"50 K": 6.0, "100 K": 14.1, "200 K": 20.7, "298 K": 22.8, "600 K": 24.4, "1000 K": 24.7}, "isochoric_specific_heat_at_298_K_J_per_g_K": 0.354, "mean_on_site_force_constant_N_per_m": {"Zr": 222, "Se": 136, "S": 147}, "rms_displacement_along_one_axis_at_298_K_Å": {"Zr": 0.083, "Se": 0.091, "S": 0.106}, "rms_displacement_along_one_axis_at_0_K_Å": {"Zr": 0.036, "Se": 0.041, "S": 0.054}, "rms_displacement_by_axis_at_298_K_Å": {"Zr": {"a": 0.087, "b": 0.069, "c": 0.09}, "Se": {"a": 0.091, "b": 0.089, "c": 0.095}, "S": {"a": 0.104, "b": 0.102, "c": 0.111}}}, "structure": {"cell": {"a": 5.344, "b": 3.707, "c": 9.338, "beta": 97.82}, "sites": [["Zr", "1a", 0, 0, 0], ["Zr", "1b", 0.4259, 0.5, 0.6782], ["Se", "1a", 0.1746, 0, 0.495], ["Se", "1a", 0.4753, 0, 0.8962], ["Se", "1b", 0.9498, 0.5, 0.7826], ["S", "1a", 0.5941, 0, 0.5193], ["S", "1b", 0.2358, 0.5, 0.1633], ["S", "1b", 0.8482, 0.5, 0.1671]], "relaxed_in": "r²SCAN+rVV10", "starting_structure": "a calculated one from the Materials Project"}, "ground_state": {"method": "r²SCAN+rVV10", "program": "dft", "energy_above_hull_meV_per_atom": 50, "magnetic_order": "none"}, "notes_on_the_results": {"notes": ["The zone's boundary is listed only where a wave doubles the cell. The softest mode there has 47% of its kinetic energy on Se, 37% on Zr and 16% on S, and moves the atoms mostly along a.", "The displacements are rough, since they rest on long waves that slide layers, chains or molecules past one another.", "The remaining notes are on the crystal's structure and ground state.", "At its size, the gap in r²SCAN+rVV10 is typically 20 to 40% too narrow, by our tests, and can be under half the real one."]}, "run_times": {"this_property": ["r²SCAN+rVV10 single point, 129 runs: from 10 s (8 atoms, 320 k-points) to 92 s (16 atoms, 160 k-points) on 16 vCPUs, summing to 55 min.", "r²SCAN DFPT permittivity and Born charges with their ground state (8 atoms, 126 k-points, 480-point k-mesh for the density and further k-points of its own for the field's response): 92 s on 16 vCPUs (AMD EPYC).", "phonopy, phonon spectrum and thermal properties from given force constants (8 atoms): 3 s on 4 vCPUs (AMD EPYC).", "phonopy, phonon density of states from given force constants (8 atoms): 3 s on 4 vCPUs (AMD EPYC).", "phonopy, phonon dispersion from given force constants (8 atoms): 2 s on 4 vCPUs (AMD EPYC).", "Together these used 15 vCPU-hours."]}}